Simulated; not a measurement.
{"material": "Hf0.5Zr0.5O2 with Y on 6.25% of the cation sites and compensating vacancies on 1.56% of the O sites, as a (111) film at 0% biaxial strain", "series": ["Hf0.5Zr0.5O2 with 2 X on cation sites and 1 anion vacancy, in a cell of 32 formula units, as a (111) film at 0% strain: the element X changes", "Fluorite oxides with 2 Y on cation sites and 1 anion vacancy, in a cell of 32 formula units, as a (111) film at 0% strain: the host changes", "Hf0.5Zr0.5O2 with 2n Y on cation sites and n anion vacancies, in a cell of 32 formula units, as a (111) film at 0% strain: the number n changes", "Hf0.5Zr0.5O2 with 2 Y on cation sites and 1 anion vacancy, in a cell of 32 formula units, as a (111) film: the strain changes"], "method": "Plane-wave PAW DFT in our DFT code, with static nuclei, in a neutral periodic cell of 32 formula units, Hf15Zr15Y2O63. Structures were searched with the learned potential PET-MAD, which also proposed the steps, and relaxed on r²SCAN+rVV10's forces at the k-point (¼, ¼, ¼). Values in r²SCAN, PBEsol and LDA are each relaxed again in that functional, on its own lattice, and HSE06's are single points on the r²SCAN+rVV10 structures. Energies, gaps and charges are taken on four k-points that include Γ, after a search for lower electronic states, which also tries spin in the main method, and in the others if the gap is narrow. A gap is between the last filled and the first empty level there, a defect's included. The smooth cutoff is centred at 570 eV, or 510 eV in HSE06. The film is a bulk cell with no surfaces, whose plane is held at this strain from the same composition's stress-free polar phase (positive is tensile). It can stretch and shear out of that plane. The polar phase's long axis is a, its polar and spacer layers alternate along b, and its polar axis is c. Space groups are those of the pure oxides. Each phase was tested for a plateau by relaxing its atoms further, towards 0.001 eV/Å, and then its cell if they moved, and any fall of over 0.5 meV per formula unit was kept. The cations are in one fixed quasi-random arrangement. Coordinations are Hoppe's effective ones, with their weighted bond lengths. PET-MAD tried each compensating vacancy or guest anion on each site in turn, separately in each stress-free phase. The search for the tetragonal phase leans against forms in which Hf and Zr lose their eighth bond, and of two searches for a sevenfold phase, one that keeps it whole is preferred to one that half collapses. Each rival phase is clamped to the same plane, in the lowest of the orientations that fit it best. The polar phase has the film's named orientation, and is listed again in its own lowest one, which is the fair match for its rivals. Lattices are in the first one's axes. The orientations that are tried follow the pure phase's shape and symmetry, so with dopants or vacancies an untried one can lie lower. The other methods keep the main one's orientations, which needn't be their lowest, as the functionals differ in how far they favour a denser one. A phase that wasn't found may last in an orientation that fits less well. Two cells' levels are lined up by the mean electrostatic potential at their O atoms. There is no vibrational, surface or interface energy.", "known_errors": ["The checks against measurements give mean differences, for r²SCAN+rVV10 unless another method is named. Our marks were set beforehand. A value's is in brackets, and changes between compositions or stresses have to be within 50% of their size, with 80% going the right way.", "The polar phase's lattice constants, against measured ones of HfO2 with Ce, Y or Zr and of ZrO2: 0.6% off on 16 values (mark 1%). This met our marks.", "The HSE06 gap, against a film of Hf0.5Zr0.5O2: 6% too high on 1 value (mark 10%). This met our marks.", "The tetragonal phase's energy over the monoclinic's at 0 K, against the heats of that change in hot HfO2 and ZrO2: 28% too high on 2 values (mark 30%); the change is 98% off. This missed our marks.", "Whether the dopants with which one lab found a high remanent polarisation (Y, La, Sr, Ba, Nd, Sm and Er) favour polar over monoclinic HfO2, at 6.25%, more than those with a low one (Al, Ga, In, Mg, Co and Ni): 42 of 42 pairs go the right way. This met our marks. The order within either group wasn't tested.", "Which way HfO2's phases move with more Y, Sr, Ba, Mg or Ce, against experiment: 5 of 6 go the right way. This met our marks. The wrong one is Mg's.", "Other dopants weren't checked, nor the effects of vacancies or strain.", "VASP's r²SCAN+rVV10 differs by 6% on 23 energies (of 36 meV per formula unit on average).", "In undoped crystals, on 33 energies (of 47 meV per formula unit on average), the differences from the RPA are 6% for r²SCAN+rVV10, 33% for r²SCAN, 13% for PBEsol, 35% for LDA and 50% for HSE06.", "A doped cell's stress-free phases are searched twice, the second time harder. So a lower form may remain.", "Another quasi-random arrangement of the dopants changed 84 energies between phases by 24% on average, and 28 meV per formula unit at most."], "doubts": ["Some of these results are doubtful; see the notes after them."], "energy_over_the_polar_phase_meV_per_formula_unit": {"monoclinic (P2₁/c)": {"r²SCAN+rVV10": 43.0, "r²SCAN": 26.5, "PBEsol": 34.6, "HSE06": 16.1, "methods_agree_on_the_sign": "yes among these, but there is no value in LDA"}, "antipolar orthorhombic (Pbca)": {"r²SCAN+rVV10": -12.7, "r²SCAN": -9.2, "PBEsol": -10.0, "LDA": -11.8, "HSE06": -6.6, "methods_agree_on_the_sign": "yes"}, "tetragonal (P4₂/nmc)": {"r²SCAN+rVV10": 21.4, "r²SCAN": 26.3, "PBEsol": 20.1, "LDA": 5.2, "HSE06": 24.3, "methods_agree_on_the_sign": "yes"}, "best-oriented polar": {"r²SCAN+rVV10": 0.0, "r²SCAN": 0.0, "PBEsol": 0.0, "LDA": 0.0, "HSE06": 0.0, "methods_agree_on_the_sign": "too close to tell"}}, "lowest_of_these": {"r²SCAN+rVV10": "antipolar", "r²SCAN": "antipolar", "PBEsol": "antipolar", "LDA": "antipolar", "HSE06": "antipolar"}, "changes": {"from": "Hf0.5Zr0.5O2 with Y on 6.25% of the cation sites and compensating vacancies on 1.56% of the O sites, stress-free", "the monoclinic (P2₁/c) phase's energy over that of the polar phase in the film's named orientation, in meV per formula unit": {"r²SCAN+rVV10": 71.1, "r²SCAN": 72.4, "PBEsol": 80.6, "HSE06": 75.3, "methods_agree_on_the_sign": "yes among these, but there is no value in LDA"}, "the antipolar orthorhombic (Pbca) phase's energy over that of the polar phase in the film's named orientation, in meV per formula unit": {"r²SCAN+rVV10": -0.1, "r²SCAN": 0.0, "PBEsol": 0.0, "LDA": 0.0, "HSE06": -0.1, "methods_agree_on_the_sign": "too close to tell"}, "the tetragonal (P4₂/nmc) phase's energy over that of the polar phase in the film's named orientation, in meV per formula unit": {"r²SCAN+rVV10": 2.1, "r²SCAN": 1.4, "PBEsol": 2.0, "LDA": 3.6, "HSE06": 1.6, "methods_agree_on_the_sign": "too close to tell"}, "the polar phase's gap, in eV": {"r²SCAN+rVV10": 0.0, "r²SCAN": -0.01, "PBEsol": 0.0, "LDA": 0.0, "HSE06": 0.0, "methods_agree_on_the_sign": "too close to tell"}, "the polar phase's last filled and first empty levels, in eV": {"HSE06": [0.01, 0.01]}}, "phases": {"polar orthorhombic (Pca2₁)": {"search": "PET-MAD relaxed 17 starts, of which 17 kept this phase, and r²SCAN+rVV10 refined 1.", "r²SCAN+rVV10": {"a_b_c_A": [5.256, 5.057, 5.097], "angles_deg": [89.9, 90.0, 90.0], "volume_per_cation_site_A3": 33.88, "by_element": {"Y": {"coordination": 6.4, "bond_A": 2.258, "bader_charge_e": 2.24}, "Hf": {"coordination": 6.7, "bond_A": 2.132, "bader_charge_e": 2.73}, "Zr": {"coordination": 6.6, "bond_A": 2.142, "bader_charge_e": 2.69}, "O": {"coordination": 3.4, "bond_A": 2.141, "bader_charge_e": -1.36}}, "mean_anion_shifts_from_fluorite_A": {"tetragonal_along_a": 0.343, "polar_along_c": 0.271, "antipolar_along_c": 0.268}, "mean_stress_in_the_plane_GPa": 0.2, "rms_shift_from_the_pure_phase_A": 0.09}, "r²SCAN": {"a_b_c_A": [5.271, 5.069, 5.113], "angles_deg": [89.9, 90.0, 90.0]}, "PBEsol": {"a_b_c_A": [5.247, 5.052, 5.091], "angles_deg": [89.9, 90.0, 90.0]}, "LDA": {"a_b_c_A": [5.201, 5.015, 5.049], "angles_deg": [89.9, 90.0, 90.0]}, "gap_eV": {"r²SCAN+rVV10": 3.79, "r²SCAN": 3.86, "PBEsol": 3.39, "LDA": 3.35, "HSE06": 4.9}, "lowest_sites_found": [{"what": "anion vacancy", "bonded_sites": ["Hf", "Y", "Zr"], "nearest_dopant_A": 2.0}]}, "monoclinic (P2₁/c)": {"search": "PET-MAD relaxed 18 starts, of which 17 kept this phase, and r²SCAN+rVV10 refined 2.", "r²SCAN+rVV10": {"a_b_c_A": [5.1, 5.183, 5.368], "angles_deg": [85.7, 88.7, 90.4], "volume_per_cation_site_A3": 35.36, "by_element": {"Y": {"coordination": 6.5, "bond_A": 2.288, "bader_charge_e": 2.26}, "Hf": {"coordination": 6.2, "bond_A": 2.118, "bader_charge_e": 2.73}, "Zr": {"coordination": 6.2, "bond_A": 2.131, "bader_charge_e": 2.69}, "O": {"coordination": 3.2, "bond_A": 2.133, "bader_charge_e": -1.36}}, "mean_stress_in_the_plane_GPa": 3.6}, "r²SCAN": {"a_b_c_A": [5.108, 5.205, 5.409], "angles_deg": [85.3, 88.5, 90.4]}, "PBEsol": {"a_b_c_A": [5.092, 5.185, 5.378], "angles_deg": [85.4, 88.5, 90.3]}, "gap_eV": {"r²SCAN+rVV10": 4.29, "r²SCAN": 4.37, "PBEsol": 3.88, "HSE06": 5.41}, "last_filled_and_first_empty_levels'_shifts_from_the_polar_phase_eV": {"HSE06": [-0.08, 0.44]}, "lowest_sites_found": [{"what": "anion vacancy", "bonded_sites": ["Hf", "Hf", "Zr"], "nearest_dopant_A": 3.6}]}, "antipolar orthorhombic (Pbca)": {"search": "PET-MAD relaxed 22 starts, of which 22 kept this phase, and r²SCAN+rVV10 refined 2.", "r²SCAN+rVV10": {"a_b_c_A": [5.252, 5.034, 5.095], "angles_deg": [90.2, 90.1, 90.4], "volume_per_cation_site_A3": 33.67, "by_element": {"Y": {"coordination": 6.4, "bond_A": 2.257, "bader_charge_e": 2.24}, "Hf": {"coordination": 6.8, "bond_A": 2.134, "bader_charge_e": 2.73}, "Zr": {"coordination": 6.7, "bond_A": 2.147, "bader_charge_e": 2.69}, "O": {"coordination": 3.4, "bond_A": 2.143, "bader_charge_e": -1.36}}, "mean_stress_in_the_plane_GPa": 0.4}, "r²SCAN": {"a_b_c_A": [5.263, 5.048, 5.111], "angles_deg": [90.2, 90.1, 90.4]}, "PBEsol": {"a_b_c_A": [5.244, 5.028, 5.089], "angles_deg": [90.2, 90.1, 90.3]}, "LDA": {"a_b_c_A": [5.202, 4.99, 5.046], "angles_deg": [90.2, 90.0, 90.3]}, "gap_eV": {"r²SCAN+rVV10": 3.94, "r²SCAN": 4.03, "PBEsol": 3.54, "LDA": 3.49, "HSE06": 5.05}, "last_filled_and_first_empty_levels'_shifts_from_the_polar_phase_eV": {"HSE06": [-0.1, 0.05]}, "lowest_sites_found": [{"what": "anion vacancy", "bonded_sites": ["Hf", "Y", "Zr"], "nearest_dopant_A": 2.0}]}, "tetragonal (P4₂/nmc)": {"search": "PET-MAD relaxed 19 starts, of which 19 kept this phase, and r²SCAN+rVV10 refined 3.", "r²SCAN+rVV10": {"a_b_c_A": [5.182, 5.076, 5.09], "angles_deg": [89.8, 90.9, 90.7], "volume_per_cation_site_A3": 33.47, "by_element": {"Y": {"coordination": 7.7, "bond_A": 2.313, "bader_charge_e": 2.26}, "Hf": {"coordination": 6.6, "bond_A": 2.136, "bader_charge_e": 2.73}, "Zr": {"coordination": 6.8, "bond_A": 2.159, "bader_charge_e": 2.7}, "O": {"coordination": 3.4, "bond_A": 2.156, "bader_charge_e": -1.36}}, "mean_stress_in_the_plane_GPa": 0.2, "rms_shift_from_the_pure_phase_A": 0.13, "share_of_Hf_and_Zr_with_eight_bonds_of_those_that_vacancies_allow": 0.99}, "r²SCAN": {"a_b_c_A": [5.201, 5.092, 5.103], "angles_deg": [89.8, 90.9, 90.6]}, "PBEsol": {"a_b_c_A": [5.167, 5.07, 5.083], "angles_deg": [89.8, 91.0, 90.8]}, "LDA": {"a_b_c_A": [5.11, 5.03, 5.046], "angles_deg": [89.8, 91.1, 90.9]}, "gap_eV": {"r²SCAN+rVV10": 4.69, "r²SCAN": 4.73, "PBEsol": 4.14, "LDA": 4.09, "HSE06": 5.83}, "last_filled_and_first_empty_levels'_shifts_from_the_polar_phase_eV": {"HSE06": [-0.13, 0.8]}, "lowest_sites_found": [{"what": "anion vacancy", "bonded_sites": ["Hf", "Hf", "Zr", "Zr"], "nearest_dopant_A": 4.0}]}, "best-oriented polar": {"search": "PET-MAD relaxed 21 starts, of which 21 kept this phase, and r²SCAN+rVV10 refined 2.", "r²SCAN+rVV10": {"a_b_c_A": [5.256, 5.057, 5.097], "angles_deg": [89.9, 90.0, 90.0], "volume_per_cation_site_A3": 33.88, "by_element": {"Y": {"coordination": 6.4, "bond_A": 2.258, "bader_charge_e": 2.24}, "Hf": {"coordination": 6.7, "bond_A": 2.132, "bader_charge_e": 2.73}, "Zr": {"coordination": 6.6, "bond_A": 2.142, "bader_charge_e": 2.69}, "O": {"coordination": 3.4, "bond_A": 2.141, "bader_charge_e": -1.36}}, "mean_stress_in_the_plane_GPa": 0.2}, "r²SCAN": {"a_b_c_A": [5.271, 5.069, 5.113], "angles_deg": [89.9, 90.0, 90.0]}, "PBEsol": {"a_b_c_A": [5.247, 5.052, 5.091], "angles_deg": [89.9, 90.0, 90.0]}, "LDA": {"a_b_c_A": [5.201, 5.015, 5.049], "angles_deg": [89.9, 90.0, 90.0]}, "gap_eV": {"r²SCAN+rVV10": 3.79, "r²SCAN": 3.86, "PBEsol": 3.39, "LDA": 3.35, "HSE06": 4.9}, "last_filled_and_first_empty_levels'_shifts_from_the_polar_phase_eV": {"HSE06": [0.0, 0.0]}}, "non-polar orthorhombic (Pbcn)": {"not_found": "It wasn't found without stress, so it wasn't tried as a film."}}, "r²SCAN+rVV10_structure_of_the_polar_phase": {"cell_A": [[10.512, 0.005, 0.013], [-0.012, 10.115, 0.013], [-0.012, 0.005, 10.195]], "fractional_positions": {"Y": "0.0118 0.0048 0.0031; 0.2349 0.5138 0.2582", "Hf": "0.0156 0.0099 0.4984; 0.9810 0.2412 0.7499; 0.0153 0.5095 0.5035; 0.9847 0.7414 0.2503; 0.2644 0.2411 0.5021; 0.2658 0.7444 0.5019; 0.5018 0.2367 0.2594; 0.4855 0.2415 0.7513; 0.5140 0.5098 0.9966; 0.5133 0.5119 0.4964; 0.4841 0.7435 0.2485; 0.7337 0.0090 0.7518; 0.7652 0.2429 0.0000; 0.7674 0.2419 0.5022; 0.7668 0.7385 0.9965", "Zr": "0.9831 0.2446 0.2507; 0.0147 0.5090 0.0000; 0.9827 0.7407 0.7498; 0.2350 0.0117 0.2535; 0.2321 0.0057 0.7447; 0.2593 0.2326 0.9820; 0.2342 0.5081 0.7489; 0.2648 0.7417 0.9981; 0.5159 0.0079 0.0029; 0.5161 0.0063 0.5027; 0.4850 0.7411 0.7498; 0.7405 0.0069 0.2498; 0.7326 0.5114 0.2494; 0.7323 0.5074 0.7478; 0.7663 0.7432 0.5000", "O": "0.1422 0.1514 0.1274; 0.1171 0.1485 0.3761; 0.1308 0.1455 0.6221; 0.1199 0.1487 0.8665; 0.0693 0.4053 0.1761; 0.1758 0.4076 0.4446; 0.0625 0.4119 0.6863; 0.1873 0.4119 0.9376; 0.1270 0.6554 0.1234; 0.1146 0.6488 0.3796; 0.1348 0.6442 0.6249; 0.1159 0.6400 0.8732; 0.0702 0.9127 0.1991; 0.1873 0.9165 0.4380; 0.0643 0.9097 0.6768; 0.1879 0.9052 0.9203; 0.3857 0.1411 0.1267; 0.3714 0.1115 0.3756; 0.3850 0.1094 0.6245; 0.3678 0.1004 0.8726; 0.4163 0.3550 0.4048; 0.3155 0.3374 0.6801; 0.4282 0.3428 0.9270; 0.3864 0.6095 0.1228; 0.3716 0.6191 0.3802; 0.3827 0.6045 0.6249; 0.3669 0.6064 0.8739; 0.3227 0.8508 0.1733; 0.4327 0.8462 0.4261; 0.3192 0.8401 0.6766; 0.4373 0.8398 0.9295; 0.6381 0.1444 0.1287; 0.6215 0.1434 0.3809; 0.6353 0.1456 0.6292; 0.6131 0.1445 0.8788; 0.5513 0.4084 0.1741; 0.6728 0.4037 0.4240; 0.5630 0.4069 0.6724; 0.6784 0.4076 0.9271; 0.6325 0.6446 0.1245; 0.6152 0.6453 0.3741; 0.6313 0.6423 0.6226; 0.6171 0.6442 0.8742; 0.5673 0.9141 0.1833; 0.6841 0.9097 0.4299; 0.5666 0.9105 0.6809; 0.6832 0.9111 0.9317; 0.8801 0.1153 0.1307; 0.8674 0.1070 0.3790; 0.8835 0.1053 0.6251; 0.8592 0.1125 0.8716; 0.8122 0.3464 0.1773; 0.9273 0.3449 0.4297; 0.8156 0.3408 0.6773; 0.9333 0.3387 0.9301; 0.8816 0.6070 0.1246; 0.8655 0.6063 0.3741; 0.8821 0.6059 0.6246; 0.8634 0.5986 0.8741; 0.8209 0.8428 0.1730; 0.9328 0.8418 0.4295; 0.8138 0.8410 0.6796; 0.9282 0.8282 0.9236"}}, "notes_on_the_results": {"doubts": ["The cell that is listed as the monoclinic phase is strongly distorted, and lies 42% of the way to the tetragonal phase.", "In LDA, the monoclinic phase relaxed to a structure nearer to the tetragonal phase. It ended 0.14 Å rms from the pure tetragonal phase, with 0 atoms over 0.7 Å from its sites, and 11% of the way to the polar phase."]}, "run_times": ["one phase's search with PET-MAD, and its r²SCAN+rVV10 relaxations in our DFT code, 5 runs (95 atoms): 742 to 1,811 s each on 4 vCPUs (AMD EPYC).", "one phase's search with PET-MAD, and its r²SCAN+rVV10 relaxations in our DFT code, 5 runs (95 atoms): 990 to 2,363 s each on 8 vCPUs (AMD EPYC).", "tighter r²SCAN+rVV10 relaxations of the phases in our DFT code, 6 runs (95 atoms): 47 to 104 s each on 8 vCPUs (AMD EPYC, Intel Xeon).", "one phase's r²SCAN+rVV10 relaxations in our DFT code as a clamped film, with starts and steps from PET-MAD, 5 runs (95 atoms): 124 to 843 s each on 8 vCPUs (AMD EPYC, Intel Xeon).", "r²SCAN+rVV10 single points in our DFT code, with a search for lower electronic states and Bader charges (95 atoms): 3,021 s on 8 vCPUs (Intel Xeon).", "the phases, bands and saddle relaxed again in r²SCAN, in our DFT code, with steps from PET-MAD (95 atoms): 2,801 s on 8 vCPUs (Intel Xeon).", "tighter r²SCAN relaxations of the phases in our DFT code (95 atoms): 194 s on 8 vCPUs (AMD EPYC).", "r²SCAN single points in our DFT code, with a search for lower electronic states (95 atoms): 1,019 s on 8 vCPUs (Intel Xeon).", "the phases, bands and saddle relaxed again in PBEsol, in our DFT code, with steps from PET-MAD (95 atoms): 1,725 s on 8 vCPUs (Intel Xeon).", "tighter PBEsol relaxations of the phases in our DFT code (95 atoms): 238 s on 8 vCPUs (Intel Xeon).", "PBEsol single points in our DFT code, with a search for lower electronic states (95 atoms): 280 s on 8 vCPUs (Intel Xeon).", "the phases, bands and saddle relaxed again in LDA, in our DFT code, with steps from PET-MAD (95 atoms): 4,908 s on 8 vCPUs (Intel Xeon).", "tighter LDA relaxations of the phases in our DFT code (95 atoms): 133 s on 8 vCPUs (AMD EPYC).", "LDA single points in our DFT code, with a search for lower electronic states (95 atoms): 189 s on 8 vCPUs (Intel Xeon).", "HSE06 single points in our DFT code, with a search for lower electronic states (95 atoms): 3,870 s on 16 vCPUs (Intel Xeon)."]}